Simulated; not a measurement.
{"formula": "WO3", "space_group": "R-3c", "property": "orbital make-up of the electronic states", "method": {"name": "r²SCAN, with Löwdin's projections of the states", "program": "our DFT code", "known_error": "In our tests on 61 crystals, our DFT code and VASP agreed within 0.05 eV on a centre and 1 point on a share nine times in ten, but another choice of orbitals often changes a share by 10 to 60% of itself, and typically moves a centre by 0.1 eV, or by 0.3 for an early metal's d and 0.7 for a metal's p."}, "notes": ["Our DFT code projects the states on free atoms' orbitals, made orthogonal by Löwdin's method, and our own script averages over energy, so counts and shares are approximate.", "A shell's centre is the mean energy of the middle 80% of its filled states, over all its element's atoms, and its marks are the means around their 10% and 90% points. Its count includes its share of the bonds, so a formally empty shell has one too.", "What a shell has below the lowest energy that is counted, as in the 2s bands of N, O and F, is left out, so its count can be short.", "Energies are from the valence-band top, and states are counted down to −12 eV. A shell may have gaps between its marks, so its centre is a mean and needn't be a level. Weight in a distant band can pull a mark far out, and the centre too.", "The shares of the highest filled and the lowest empty state are means over any states that are degenerate with them. Those within 0.3 eV can differ, since a flatter band nearby can outweigh that state.", "The rest of the states lies in shells that aren't named, such as most elements' outer s, or in no orbital, as between the atoms. Most metals' empty p shells aren't projected on, so their neighbours' counts and shares take in part of that weight.", "These states are calculated without spin–orbit coupling, which would split W 5d.", "The remaining notes are on the crystal's structure and ground state.", "The gap in r²SCAN is typically 20 to 30% too narrow, by our tests.", "With spin–orbit coupling a gap in r²SCAN is usually too narrow, so it needn't be nearer the real one than the gap without."], "caution": "The crystal's structure or ground state is in some doubt; see the notes after the results.", "structure": {"cell": {"a": 5.245, "c": 13.153}, "sites": [["W", "6b", 0, 0, 0], ["O", "18e", 0.4353, 0, 0.25]], "relaxed_in": "r²SCAN", "starting_structure": "a calculated one from the Open Quantum Materials Database"}, "values": {"filled_shells": {"W 5d": {"electrons_per_atom": 3.0, "centre_eV": -4.39, "lower_mark_eV": -6.7, "upper_mark_eV": -2.4}, "O 2p": {"electrons_per_atom": 4.8, "centre_eV": -2.61, "lower_mark_eV": -5.7, "upper_mark_eV": -0.5}}, "shares_within_0.3_eV_of_the_valence_band_top_percent": {"O 2p": 99, "W 5d": 1, "the rest": 1}, "shares_within_0.3_eV_of_the_conduction_band_bottom_percent": {"W 5d": 92, "O 2p": 8}, "shares_of_the_highest_filled_state_percent": {"O 2p": 99, "the rest": 1}, "shares_of_the_lowest_empty_state_percent": {"W 5d": 100}}, "ground_state": {"method": "r²SCAN", "program": "our DFT code", "energy_above_hull_meV_per_atom": 40, "magnetic_order": "none"}, "notes_on_the_results": {"notes": ["The remaining notes are on the crystal's structure and ground state.", "The crystal lies 40 meV per atom above another structure of this formula, a measured one (COD 2106293) in space group P-1."]}, "run_times": {"this_property": ["Our DFT code, r²SCAN single point with density of states (8 atoms, 6×6×6 k-mesh, 13×13×13 k-mesh for the density of states): 7 s on 16 vCPUs (AMD EPYC)."]}}